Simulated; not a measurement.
{"formula": "Ti4SnS8", "space_group": "R-3m", "property": "magnetic ground state among collinear orders", "method": {"name": "r²SCAN", "program": "dft", "known_error": "On metals with no moment on V to Ni or in an f shell in our tests, it told rightly whether a magnet has a net moment or is an antiferromagnet in 4 of 7, gave moments to 7 of 18 that have no magnetic order, and made weak magnets' moments several times too large. Its competing phases and elements may have used one too. Put on one zero, their energies agreed within 0.13 meV per atom in nine of ten, but about one magnetic run in fifty ended in another state."}, "notes": ["The moments are spins alone, and a site's is that within a sphere whose radius is about 0.4 of its atom's shortest bond.", "A label such as Ti1 counts that element's sites, in the structure's order.", "The values with spin–orbit coupling rest on a further run, with no atom moved and the spins started along c. All the others leave it out.", "The polarisation is averaged over about 0.1 eV.", "Without a U, r²SCAN can turn an insulating sulfide or selenide with moments into a metal, as r²SCAN did GaV₄S₈ in our tests, though most such metals had no gap in HSE06 either."], "caution": "Some of these results are doubtful; see the notes after them.", "structure": {"cell": {"a": 6.872, "c": 20.342}, "sites": [["Ti", "3a", 0, 0, 0], ["Ti", "9e", 0.5, 0, 0], ["Sn", "3b", 0, 0, 0.5], ["S", "6c", 0, 0, 0.2645], ["S", "18h", 0.1664, 0.8336, 0.0709]], "relaxed_in": "r²SCAN", "starting_structure": "a calculated one from the Alexandria database"}, "values": {"magnetic_order": "ferromagnetic", "kind_of_order_is_decided_in_this_method": false, "net_moment_μB_per_formula_unit": 1.18, "magnetisation_T": 0.049, "site_moments_μB": {"Ti1": 0.4, "Ti2": 0.17}, "spin_polarisation_at_fermi_level_percent": 26, "with_spin_orbit": {"sizes_of_spin_moments_μB": {"Ti": {"from": 0.09, "to": 0.35}}, "net_spin_moment_μB_per_formula_unit": 0.81}, "without_it_on_the_same_k_points": {"sizes_of_spin_moments_μB": {"Ti": {"from": 0.09, "to": 0.35}}, "net_spin_moment_μB_per_formula_unit": 0.81}, "list_of_orders": [{"order": "parallel spins (0.3 μB on only 1/4 of the Ti)", "energy_meV_per_magnetic_atom": 0}, {"order": "spins opposed in none of the Ti1–Ti2 pairs at 5.95 Å, 1/3 of the Ti1–Ti1 pairs at 6.87 Å and none of the Ti1–Ti2 pairs at 7.06 Å (0.2 μB on only half of the Ti)", "energy_meV_per_magnetic_atom": 7.7}, {"order": "spins opposed in none of the Ti1–Ti2 pairs at 5.95 Å, none of the Ti1–Ti1 pairs at 6.87 Å and all of the Ti1–Ti2 pairs at 7.06 Å", "energy_meV_per_magnetic_atom": 7.9}]}, "ground_state": {"method": "r²SCAN", "program": "dft", "energy_above_hull_meV_per_atom": 15}, "notes_on_the_results": {"notes": ["By their coarse meshes of k-points, the list's energies can be several meV off.", "The magnetic order is undecided, since the lowest states are too close to rank with confidence. One of them has opposed spins and no net moment, and the values are for another. DFT often gives a metal weak moments that the real one lacks, so this one's may not be real.", "No state is clearly lower than this one, of those found from eight collinear starts. The list's distances and energies, per magnetic atom, are from rougher runs with fewer k-points, on the structure relaxed from parallel spins. With the full k-points, and relaxed only where that promised a gain, the best other state lies 0.3 meV per magnetic atom lower. That is so slight that parallel spins are shown by convention. The list leaves out further states, from +21 up. The atoms that count as magnetic here are 1/4 of the Ti.", "Its states at the Fermi level have no value with spin–orbit coupling, since the ground state and the further runs with it and without it don't all have the same net moment, which may or may not be the coupling's doing."]}}